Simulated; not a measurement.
{"series": "Selective deposition: a molecule's loss from a layer of each inhibitor on bare Ru(0001), by NH₃ [ammonia]", "what_changes": "the inhibitor", "about": "These values are gathered from the members' own records, and the series may have further members that aren't given here. A pair of members is compared in the methods that have both. The methods disagree on it if two put it in opposite orders, each by more than any stated margin, and it's otherwise too close to tell if one is within that margin. Signs are counted likewise. A percentage is null where the mean size is within the margin. Agreement between methods doesn't show that they're right.", "quantities": [{"quantity": "the energy of the fastest reaction's top, from the reactants, in eV", "methods_and_checks": ["Each member is the first loss from one small, full layer, of a molecule from its better-held half (or of the nearest pairs, for a disulfide). A molecule's going back as it came is left out of the losses by heat. Which sorts were searched depends on what lies near those molecules, such as a proton of the face's, so a difference between members may be their packings' doing. A lower path, or another reaction altogether, may exist. Plane-wave PAW DFT on slabs in the DFT code. Learned potentials proposed the structures, r²SCAN+rVV10 converged them, and any other method is a single point on those. Energies have no zero-point terms. The fastest of the searched reactions is taken for each member, by transition-state theory at 250 °C and 10 Pa, so its sort can change along the series. No rate can exceed the gas's collisions with a site. A star marks what is bound to the surface, and an amorphous face is one small patch, whose sites may not be typical. A product can fall back until its by-product leaves, or until a further step uses it up, which is assumed to take a second. An H atom that splits off an arriving molecule on a metal is assumed not to return. This method's transition states missed our check against measurements: r²SCAN+rVV10 put 18 of 19, mostly of small molecules on silicon and metals, lower against the gas than experiments do, and was off by 0.38 eV on average (76% of their mean size, or 3.7 decades in a rate at 250 °C), and rev-vdW-DF2 by 0.30 eV (59%). A second check judged r²SCAN+rVV10's mean errors by pass marks that we fixed beforehand. Its measurements are mostly of small molecules, and its desorptions mostly of weakly bound ones, near 200 K. The 55 free-energy barriers to desorption from metals were 22% off, mostly too high, which passes, but is no better than guessing one value for all (rev-vdW-DF2 was 30% off, mostly too low, and misses). Without Au and Ag r²SCAN+rVV10's error is 32%, which would miss. The 31 on bare oxides and graphite were 18% off, which passes (rev-vdW-DF2 was 29% off, and misses). The 20 prefactors of desorption were 1.5 decades off, mostly too high, which only just passes, but is no better than guessing one value for all. The 16 free-energy barriers to a first reaction on metals were 26% off, mostly too low, which misses (rev-vdW-DF2 was 26% off, mostly too low, and misses). The 14 free-energy barriers to a layer's decomposition on metals were 51% off, mostly too high, which misses, and is no better than guessing one value for all (rev-vdW-DF2 was 50% off, and misses). The worst was four times too high, in a perfect layer that left its fragments no free site, and 3 more layers gave no value. The 10 chances that a precursor reacts at a collision were 4.2 decades off, too high in 8, which misses, and is no better than guessing one value for all (rev-vdW-DF2 was 4.0 decades off, too high in 8, and misses). About half of those references are our estimates from the dose that saturates a face, whereas the calculation is for its best site. The 12 chances that H₂ or CH₄ reacts at a collision with a metal were 1.6 decades off, too high in 12, which passes (rev-vdW-DF2 was 1.0 decades off, too high in 10, and passes). The 43 full layers' densities were 27% off, which misses. On metals the outcome was right for 42 of 43 molecules that react on heating, and 18 of 27 that leave whole, which misses. Another 5 of its slowest cases hadn't ended. No rate was checked for a precursor of Mo, Ru or Hf, on a native oxide, or for any precursor on a layer. These are calculated steps on ideal slabs, and no forecast of whether or where a film grows, even where the methods agree. A rule that we built on such steps called 22 of 50 published cases of selective deposition rightly (44%), where always saying “no selectivity” gets 25."], "members": [{"member": "AcOH [acetic acid]", "note": "C₂H₃O₂* + NH₃ → AcOH + NH₂*. In r²SCAN+rVV10 its products lie 0.47 eV above that top, which can matter more to its rate. Its cell is the wider one. The face has rearranged under the bound molecule, in that 1 of its Ru–O bonds parted. The binding includes that, and no barrier to it was searched for. ", "r²SCAN+rVV10": 0.85, "rev-vdW-DF2": 1.0, "optB88-vdW": 1.03}, {"member": "BuSH [butanethiol]", "note": "C₄H₉S* + NH₃ → BuSH + NH₂*. A stretch of its way has no located saddle, and a higher one may lie there. In r²SCAN+rVV10 its products lie 0.55 eV above that top, which can matter more to its rate. Its cell is the wider one. The face has rearranged under the bound molecule, in that 1 of its Ru–S bonds parted. The binding includes that, and no barrier to it was searched for. The layer is crowded, in that its weakest molecule gains 1.0 eV less than a lone one in r²SCAN+rVV10. Any one molecule's loss can relieve that, so a fast loss may only thin the layer.", "r²SCAN+rVV10": 1.25, "rev-vdW-DF2": 1.32, "optB88-vdW": 1.31}, {"member": "Hacac [acetylacetone (enol)]", "note": "C₅H₇O₂* + NH₃ → Hacac + NH₂*. A stretch of its way has no located saddle, and a higher one may lie there. In r²SCAN+rVV10 its products lie 0.55 eV above that top, which can matter more to its rate. Its cell is the wider one. The layer is crowded, in that its weakest molecule gains 1.2 eV less than a lone one in r²SCAN+rVV10. Any one molecule's loss can relieve that, so a fast loss may only thin the layer. ", "rev-vdW-DF2": 0.7, "optB88-vdW": 0.63}, {"member": "SiMe₂(NMe₂)₂ [bis(dimethylamino)dimethylsilane]", "note": "C₆H₁₇N₂Si* + NH₃ → SiMe₂(NMe₂)₂ + NH₂*. In r²SCAN+rVV10 its products lie 0.22 eV above that top, which can matter more to its rate. Its cell is the wider one. The layer is crowded, in that its weakest molecule gains 1.4 eV less than a lone one in r²SCAN+rVV10. Any one molecule's loss can relieve that, so a fast loss may only thin the layer. ", "r²SCAN+rVV10": 0.61, "rev-vdW-DF2": 0.7, "optB88-vdW": 0.7}, {"member": "SiMe₃(NMe₂) [(dimethylamino)trimethylsilane]", "note": "C₅H₁₄NSi* + NH₃ → SiMe₃(NMe₂) + NH₂*. Its cell is the wider one. The layer is crowded, in that its weakest molecule gains 0.4 eV less than a lone one in r²SCAN+rVV10. Any one molecule's loss can relieve that, so a fast loss may only thin the layer. ", "r²SCAN+rVV10": 0.74, "rev-vdW-DF2": 0.84, "optB88-vdW": 0.77}, {"member": "aniline", "note": "C₆H₆N* + NH₃ → aniline + NH₂*. Its cell is the wider one. The layer is crowded, in that its weakest molecule gains 0.5 eV less than a lone one in r²SCAN+rVV10. Any one molecule's loss can relieve that, so a fast loss may only thin the layer. ", "rev-vdW-DF2": -0.57, "optB88-vdW": -0.53}]}, {"quantity": "the fastest reaction's barrier from the bound molecule, in eV", "methods_and_checks": ["Each member is the first loss from one small, full layer, of a molecule from its better-held half (or of the nearest pairs, for a disulfide). A molecule's going back as it came is left out of the losses by heat. Which sorts were searched depends on what lies near those molecules, such as a proton of the face's, so a difference between members may be their packings' doing. A lower path, or another reaction altogether, may exist. Plane-wave PAW DFT on slabs in the DFT code. Learned potentials proposed the structures, r²SCAN+rVV10 converged them, and any other method is a single point on those. Energies have no zero-point terms. The fastest of the searched reactions is taken for each member, by transition-state theory at 250 °C and 10 Pa, so its sort can change along the series. No rate can exceed the gas's collisions with a site. A star marks what is bound to the surface, and an amorphous face is one small patch, whose sites may not be typical. A product can fall back until its by-product leaves, or until a further step uses it up, which is assumed to take a second. An H atom that splits off an arriving molecule on a metal is assumed not to return. This method's transition states missed our check against measurements: r²SCAN+rVV10 put 18 of 19, mostly of small molecules on silicon and metals, lower against the gas than experiments do, and was off by 0.38 eV on average (76% of their mean size, or 3.7 decades in a rate at 250 °C), and rev-vdW-DF2 by 0.30 eV (59%). A second check judged r²SCAN+rVV10's mean errors by pass marks that we fixed beforehand. Its measurements are mostly of small molecules, and its desorptions mostly of weakly bound ones, near 200 K. The 55 free-energy barriers to desorption from metals were 22% off, mostly too high, which passes, but is no better than guessing one value for all (rev-vdW-DF2 was 30% off, mostly too low, and misses). Without Au and Ag r²SCAN+rVV10's error is 32%, which would miss. The 31 on bare oxides and graphite were 18% off, which passes (rev-vdW-DF2 was 29% off, and misses). The 20 prefactors of desorption were 1.5 decades off, mostly too high, which only just passes, but is no better than guessing one value for all. The 16 free-energy barriers to a first reaction on metals were 26% off, mostly too low, which misses (rev-vdW-DF2 was 26% off, mostly too low, and misses). The 14 free-energy barriers to a layer's decomposition on metals were 51% off, mostly too high, which misses, and is no better than guessing one value for all (rev-vdW-DF2 was 50% off, and misses). The worst was four times too high, in a perfect layer that left its fragments no free site, and 3 more layers gave no value. The 10 chances that a precursor reacts at a collision were 4.2 decades off, too high in 8, which misses, and is no better than guessing one value for all (rev-vdW-DF2 was 4.0 decades off, too high in 8, and misses). About half of those references are our estimates from the dose that saturates a face, whereas the calculation is for its best site. The 12 chances that H₂ or CH₄ reacts at a collision with a metal were 1.6 decades off, too high in 12, which passes (rev-vdW-DF2 was 1.0 decades off, too high in 10, and passes). The 43 full layers' densities were 27% off, which misses. On metals the outcome was right for 42 of 43 molecules that react on heating, and 18 of 27 that leave whole, which misses. Another 5 of its slowest cases hadn't ended. No rate was checked for a precursor of Mo, Ru or Hf, on a native oxide, or for any precursor on a layer. These are calculated steps on ideal slabs, and no forecast of whether or where a film grows, even where the methods agree. A rule that we built on such steps called 22 of 50 published cases of selective deposition rightly (44%), where always saying “no selectivity” gets 25."], "members": [{"member": "AcOH [acetic acid]", "note": "C₂H₃O₂* + NH₃ → AcOH + NH₂*. In r²SCAN+rVV10 its products lie 0.47 eV above that top, which can matter more to its rate. Its cell is the wider one. The face has rearranged under the bound molecule, in that 1 of its Ru–O bonds parted. The binding includes that, and no barrier to it was searched for. ", "r²SCAN+rVV10": 1.5, "rev-vdW-DF2": 1.39, "optB88-vdW": 1.39}, {"member": "BuSH [butanethiol]", "note": "C₄H₉S* + NH₃ → BuSH + NH₂*. A stretch of its way has no located saddle, and a higher one may lie there. In r²SCAN+rVV10 its products lie 0.55 eV above that top, which can matter more to its rate. Its cell is the wider one. The face has rearranged under the bound molecule, in that 1 of its Ru–S bonds parted. The binding includes that, and no barrier to it was searched for. The layer is crowded, in that its weakest molecule gains 1.0 eV less than a lone one in r²SCAN+rVV10. Any one molecule's loss can relieve that, so a fast loss may only thin the layer.", "r²SCAN+rVV10": 1.38, "rev-vdW-DF2": 1.31, "optB88-vdW": 1.31}, {"member": "Hacac [acetylacetone (enol)]", "note": "C₅H₇O₂* + NH₃ → Hacac + NH₂*. A stretch of its way has no located saddle, and a higher one may lie there. In r²SCAN+rVV10 its products lie 0.55 eV above that top, which can matter more to its rate. Its cell is the wider one. The layer is crowded, in that its weakest molecule gains 1.2 eV less than a lone one in r²SCAN+rVV10. Any one molecule's loss can relieve that, so a fast loss may only thin the layer. ", "r²SCAN+rVV10": 1.49, "rev-vdW-DF2": 1.36, "optB88-vdW": 1.25}, {"member": "SiMe₂(NMe₂)₂ [bis(dimethylamino)dimethylsilane]", "note": "C₆H₁₇N₂Si* + NH₃ → SiMe₂(NMe₂)₂ + NH₂*. In r²SCAN+rVV10 its products lie 0.22 eV above that top, which can matter more to its rate. Its cell is the wider one. The layer is crowded, in that its weakest molecule gains 1.4 eV less than a lone one in r²SCAN+rVV10. Any one molecule's loss can relieve that, so a fast loss may only thin the layer. ", "r²SCAN+rVV10": 1.17, "rev-vdW-DF2": 1.14, "optB88-vdW": 1.17}, {"member": "SiMe₃(NMe₂) [(dimethylamino)trimethylsilane]", "note": "C₅H₁₄NSi* + NH₃ → SiMe₃(NMe₂) + NH₂*. Its cell is the wider one. The layer is crowded, in that its weakest molecule gains 0.4 eV less than a lone one in r²SCAN+rVV10. Any one molecule's loss can relieve that, so a fast loss may only thin the layer. ", "r²SCAN+rVV10": 1.57, "rev-vdW-DF2": 1.51, "optB88-vdW": 1.49}, {"member": "aniline", "note": "C₆H₆N* + NH₃ → aniline + NH₂*. Its cell is the wider one. The layer is crowded, in that its weakest molecule gains 0.5 eV less than a lone one in r²SCAN+rVV10. Any one molecule's loss can relieve that, so a fast loss may only thin the layer. ", "rev-vdW-DF2": 0.29, "optB88-vdW": 0.32}]}, {"quantity": "the fastest reaction's effective free-energy barrier G at 250 °C and 10 Pa, in eV, such that its rate for a site is (kT/h) exp(−G/kT)", "methods_and_checks": ["Each member is the first loss from one small, full layer, of a molecule from its better-held half (or of the nearest pairs, for a disulfide). A molecule's going back as it came is left out of the losses by heat. Which sorts were searched depends on what lies near those molecules, such as a proton of the face's, so a difference between members may be their packings' doing. A lower path, or another reaction altogether, may exist. Plane-wave PAW DFT on slabs in the DFT code. Learned potentials proposed the structures, r²SCAN+rVV10 converged them, and any other method is a single point on those. Energies have no zero-point terms. The fastest of the searched reactions is taken for each member, by transition-state theory at 250 °C and 10 Pa, so its sort can change along the series. No rate can exceed the gas's collisions with a site. A star marks what is bound to the surface, and an amorphous face is one small patch, whose sites may not be typical. A product can fall back until its by-product leaves, or until a further step uses it up, which is assumed to take a second. An H atom that splits off an arriving molecule on a metal is assumed not to return. This method's transition states missed our check against measurements: r²SCAN+rVV10 put 18 of 19, mostly of small molecules on silicon and metals, lower against the gas than experiments do, and was off by 0.38 eV on average (76% of their mean size, or 3.7 decades in a rate at 250 °C), and rev-vdW-DF2 by 0.30 eV (59%). A second check judged r²SCAN+rVV10's mean errors by pass marks that we fixed beforehand. Its measurements are mostly of small molecules, and its desorptions mostly of weakly bound ones, near 200 K. The 55 free-energy barriers to desorption from metals were 22% off, mostly too high, which passes, but is no better than guessing one value for all (rev-vdW-DF2 was 30% off, mostly too low, and misses). Without Au and Ag r²SCAN+rVV10's error is 32%, which would miss. The 31 on bare oxides and graphite were 18% off, which passes (rev-vdW-DF2 was 29% off, and misses). The 20 prefactors of desorption were 1.5 decades off, mostly too high, which only just passes, but is no better than guessing one value for all. The 16 free-energy barriers to a first reaction on metals were 26% off, mostly too low, which misses (rev-vdW-DF2 was 26% off, mostly too low, and misses). The 14 free-energy barriers to a layer's decomposition on metals were 51% off, mostly too high, which misses, and is no better than guessing one value for all (rev-vdW-DF2 was 50% off, and misses). The worst was four times too high, in a perfect layer that left its fragments no free site, and 3 more layers gave no value. The 10 chances that a precursor reacts at a collision were 4.2 decades off, too high in 8, which misses, and is no better than guessing one value for all (rev-vdW-DF2 was 4.0 decades off, too high in 8, and misses). About half of those references are our estimates from the dose that saturates a face, whereas the calculation is for its best site. The 12 chances that H₂ or CH₄ reacts at a collision with a metal were 1.6 decades off, too high in 12, which passes (rev-vdW-DF2 was 1.0 decades off, too high in 10, and passes). The 43 full layers' densities were 27% off, which misses. On metals the outcome was right for 42 of 43 molecules that react on heating, and 18 of 27 that leave whole, which misses. Another 5 of its slowest cases hadn't ended. No rate was checked for a precursor of Mo, Ru or Hf, on a native oxide, or for any precursor on a layer. These are calculated steps on ideal slabs, and no forecast of whether or where a film grows, even where the methods agree. A rule that we built on such steps called 22 of 50 published cases of selective deposition rightly (44%), where always saying “no selectivity” gets 25."], "members": [{"member": "AcOH [acetic acid]", "note": "C₂H₃O₂* + NH₃ → AcOH + NH₂*. In r²SCAN+rVV10 its products lie 0.47 eV above that top, which can matter more to its rate. In r²SCAN+rVV10 that rate is 10^-7.4 s⁻¹. Its cell is the wider one. The face has rearranged under the bound molecule, in that 1 of its Ru–O bonds parted. The binding includes that, and no barrier to it was searched for. ", "r²SCAN+rVV10": 2.12, "rev-vdW-DF2": 2.26, "optB88-vdW": 2.3}, {"member": "BuSH [butanethiol]", "note": "C₄H₉S* + NH₃ → BuSH + NH₂*. A stretch of its way has no located saddle, and a higher one may lie there. In r²SCAN+rVV10 its products lie 0.55 eV above that top, which can matter more to its rate. In r²SCAN+rVV10 that rate is 10^-10.7 s⁻¹. Its cell is the wider one. The face has rearranged under the bound molecule, in that 1 of its Ru–S bonds parted. The binding includes that, and no barrier to it was searched for. The layer is crowded, in that its weakest molecule gains 1.0 eV less than a lone one in r²SCAN+rVV10. Any one molecule's loss can relieve that, so a fast loss may only thin the layer.", "r²SCAN+rVV10": 2.47, "rev-vdW-DF2": 2.53, "optB88-vdW": 2.52}, {"member": "Hacac [acetylacetone (enol)]", "note": "C₅H₇O₂* + NH₃ → Hacac + NH₂*. A stretch of its way has no located saddle, and a higher one may lie there. In r²SCAN+rVV10 its products lie 0.55 eV above that top, which can matter more to its rate. In r²SCAN+rVV10 that rate is 10^-5.1 s⁻¹. Its cell is the wider one. The layer is crowded, in that its weakest molecule gains 1.2 eV less than a lone one in r²SCAN+rVV10. Any one molecule's loss can relieve that, so a fast loss may only thin the layer. ", "r²SCAN+rVV10": 1.88, "rev-vdW-DF2": 1.92, "optB88-vdW": 1.84}, {"member": "SiMe₂(NMe₂)₂ [bis(dimethylamino)dimethylsilane]", "note": "C₆H₁₇N₂Si* + NH₃ → SiMe₂(NMe₂)₂ + NH₂*. In r²SCAN+rVV10 its products lie 0.22 eV above that top, which can matter more to its rate. In r²SCAN+rVV10 that rate is 10^-3.7 s⁻¹. Its cell is the wider one. The layer is crowded, in that its weakest molecule gains 1.4 eV less than a lone one in r²SCAN+rVV10. Any one molecule's loss can relieve that, so a fast loss may only thin the layer. ", "r²SCAN+rVV10": 1.74, "rev-vdW-DF2": 1.83, "optB88-vdW": 1.83}, {"member": "SiMe₃(NMe₂) [(dimethylamino)trimethylsilane]", "note": "C₅H₁₄NSi* + NH₃ → SiMe₃(NMe₂) + NH₂*. In r²SCAN+rVV10 that rate is 10^-4.8 s⁻¹. Its cell is the wider one. The layer is crowded, in that its weakest molecule gains 0.4 eV less than a lone one in r²SCAN+rVV10. Any one molecule's loss can relieve that, so a fast loss may only thin the layer. ", "r²SCAN+rVV10": 1.85, "rev-vdW-DF2": 1.95, "optB88-vdW": 1.88}, {"member": "aniline", "note": "C₆H₆N* + NH₃ → aniline + NH₂*. In r²SCAN+rVV10 that rate is 10^-13.9 s⁻¹. Its cell is the wider one. The layer is crowded, in that its weakest molecule gains 0.5 eV less than a lone one in r²SCAN+rVV10. Any one molecule's loss can relieve that, so a fast loss may only thin the layer. ", "r²SCAN+rVV10": 2.79, "rev-vdW-DF2": 2.48, "optB88-vdW": 2.28}], "agreement": {"margin": 0.05, "all methods": {"on_each_member's_sign": {"agree": 6, "disagree": 0}, "on_each_pair's_order": {"agree": 10, "disagree": 1, "too_close_to_tell": 4}}, "rev-vdW-DF2 against r²SCAN+rVV10": {"on_each_member's_sign": {"agree": 6, "disagree": 0}, "on_each_pair's_order": {"agree": 13, "disagree": 0, "too_close_to_tell": 2}, "mean_difference": 0.02, "mean_absolute_difference_as_percent_of_the_mean_size": 5.8, "mean_absolute_difference_in_changes_between_members_as_percent_of_their_mean_size": 33.5}, "optB88-vdW against r²SCAN+rVV10": {"on_each_member's_sign": {"agree": 6, "disagree": 0}, "on_each_pair's_order": {"agree": 10, "disagree": 1, "too_close_to_tell": 4}, "mean_difference": -0.0333, "mean_absolute_difference_as_percent_of_the_mean_size": 7.0, "mean_absolute_difference_in_changes_between_members_as_percent_of_their_mean_size": 52.5}}}]}